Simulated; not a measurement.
{"formula": "ZrNI", "space_group": "Pmmn", "property": "band gap under pressure", "method": {"name": "r²SCAN+rVV10, from cells of slightly less and more volume with the shape and atoms relaxed, at 0 K", "program": "dft", "known_error": "In our tests of r²SCAN on nine mostly stiff crystals without moments, the gap's dE/d ln V was on average 1.0 eV from the measured one and its dE/dP 7 meV per GPa, though a soft crystal's error per GPa can be many times that."}, "notes": ["Its molecules, chains or layers are only weakly bound to one another, so the modulus, and any slope per GPa, is rough.", "The slopes leave out spin–orbit coupling, which can change them.", "The remaining notes are on the crystal's structure and ground state.", "The gap in r²SCAN+rVV10 is typically 20 to 30% too narrow, by our tests.", "With spin–orbit coupling a gap in r²SCAN+rVV10 is usually too narrow, so it needn't be nearer the real one than the gap without."], "caution": "Some of these results are doubtful; see the notes after them.", "values": {"gap_slope_with_pressure_meV_per_GPa": -9.1, "gap_slope_with_log_volume_eV": 0.27, "least_direct_gap_slope_with_log_volume_eV": 0.27, "hydrostatic_bulk_modulus_GPa": 30.3}, "structure": {"origin_choice": 2, "cell": {"a": 3.746, "b": 4.1, "c": 9.475}, "sites": [["Zr", "2a", 0.25, 0.25, 0.0902], ["N", "2b", 0.25, 0.75, 0.0246], ["I", "2b", 0.25, 0.75, 0.6668]], "relaxed_in": "r²SCAN+rVV10", "starting_structure": "a calculated one from the Materials Project"}, "ground_state": {"method": "r²SCAN+rVV10", "program": "dft", "energy_above_hull_meV_per_atom": 0, "band_gap_eV": 1.66, "band_gap_with_spin_orbit_eV": 1.5, "magnetic_order": "none"}, "notes_on_the_results": {"notes": ["With 2% less and more volume (steps of 0.02 in ln V), and the shape and atoms relaxed, the pressure changes by +0.70 and −0.51 GPa, which is a bulk modulus of 30.3 GPa. Each 1% of volume changes a by 0.09%, b by 0.10% and c by 0.81%.", "The r²SCAN+rVV10 gap changes by −6 meV when squeezed and by +5 meV when stretched, so dE/d ln V is 0.27 eV and dE/dP is −9.1 meV per GPa.", "The gap stays direct, so the least direct gap has nearly the same slope.", "A slope of under 1 eV in the volume is within the method's error, so even its sign is unsure."]}, "run_times": {"this_property": ["r²SCAN+rVV10 relaxation in a fixed cell, 6 runs (6 atoms, 252 k-points): from 7 s (4 steps) to 13 s (2 steps) on 16 vCPUs, summing to 56 s.", "r²SCAN+rVV10 single point with band energies, 3 runs (6 atoms, 60 k-points): from 8 s (bands at 56 k-points) to 9 s (bands at 60 k-points) on 4 vCPUs (AMD EPYC), summing to 25 s.", "Together these used 17 vCPU-minutes."]}}